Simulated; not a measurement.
{"formula": "VS3", "space_group": "P2_1/m", "property": "infrared spectrum", "method": {"name": "r²SCAN+rVV10, from the harmonic vibrations at Γ and the Born charges, with those charges from Berry phases, and with the electronic permittivity in PBEsol+U (U = 2.4 eV on V)", "program": "dft", "known_error": "In our tests of r²SCAN on 200 measured infrared and Raman lines of 41 crystals, half of the frequencies were within 1.6% and nine in ten within 7%, soft ones worst, but no intensity was compared with a measurement; none of those tests was on a magnet."}, "notes": ["By symmetry, the optical modes are 8Ag + 4Bg, seen in Raman spectra alone; and 3Au + 6Bu, seen in infrared spectra alone.", "Only a few kinds of bond are examined in naming a mode's motion, so it may also stretch others.", "The magnetic order has less symmetry than the atoms, and the modes are averaged over its domains, so any splitting that it causes is left out.", "The lines are at their harmonic, transverse frequencies. Stability away from Γ wasn't calculated. Intensities are areas, averaged over directions and for a mole of the formula as it's written. A relative one has the largest as 100, and is null where symmetry forbids the line. Brackets give the direction of the field that is absorbed. Only the main shares of the kinetic energy are given.", "The remaining notes are on the crystal's structure and ground state.", "Without a U, the gap in r²SCAN+rVV10 of a compound with moments on an open d shell can be several times too narrow.", "r²SCAN+rVV10 can choose the wrong magnetic order, or give one to a crystal that really has none."], "caution": "Some of these results are doubtful; see the notes after them.", "values": {"infrared_active_lines": 9, "strongest_line_cm-1": 374, "its_intensity_km_per_mol": 94.2, "total_intensity_km_per_mol": 287, "highest_polar_longitudinal_frequency_cm-1": 601, "lines": [{"frequency_cm-1": 80, "symmetry": "Ag", "relative_intensity": null, "raman_active": true, "kinetic_energy": "S 93%", "motion": "shifts S₂ groups"}, {"frequency_cm-1": 100, "symmetry": "Bu (⊥ b)", "relative_intensity": 3, "raman_active": false, "kinetic_energy": "S 93%", "motion": "turns S₂ groups"}, {"frequency_cm-1": 123, "symmetry": "Bg", "relative_intensity": null, "raman_active": true, "kinetic_energy": "S 71%, V 29%", "motion": "shifts S₂ groups"}, {"frequency_cm-1": 125, "symmetry": "Ag", "relative_intensity": null, "raman_active": true, "kinetic_energy": "S 64%, V 36%", "motion": "turns S₂ groups"}, {"frequency_cm-1": 150, "symmetry": "Au (∥ b)", "relative_intensity": 1, "raman_active": false, "kinetic_energy": "S 100%", "motion": "turns S₂ groups"}, {"frequency_cm-1": 151, "symmetry": "Bg", "relative_intensity": null, "raman_active": true, "kinetic_energy": "S 99%", "motion": "turns S₂ groups"}, {"frequency_cm-1": 179, "symmetry": "Ag", "relative_intensity": null, "raman_active": true, "kinetic_energy": "S 71%, V 29%", "motion": "shifts S₂ groups"}, {"frequency_cm-1": 210, "symmetry": "Bu (⊥ b)", "relative_intensity": 36, "raman_active": false, "kinetic_energy": "S 100%", "motion": "stretches V–S"}, {"frequency_cm-1": 231, "symmetry": "Au (∥ b)", "relative_intensity": 24, "raman_active": false, "kinetic_energy": "S 91%"}, {"frequency_cm-1": 261, "symmetry": "Bg", "relative_intensity": null, "raman_active": true, "kinetic_energy": "S 80%, V 20%"}, {"frequency_cm-1": 298, "symmetry": "Bu (⊥ b)", "relative_intensity": 0, "raman_active": false, "kinetic_energy": "S 84%, V 16%"}, {"frequency_cm-1": 304, "symmetry": "Ag", "relative_intensity": null, "raman_active": true, "kinetic_energy": "S 77%, V 23%"}, {"frequency_cm-1": 317, "symmetry": "Ag", "relative_intensity": null, "raman_active": true, "kinetic_energy": "V 53%, S 47%", "motion": "stretches V–S"}, {"frequency_cm-1": 320, "symmetry": "Ag", "relative_intensity": null, "raman_active": true, "kinetic_energy": "S 98%", "motion": "stretches V–S"}, {"frequency_cm-1": 340, "symmetry": "Bu (⊥ b)", "relative_intensity": 67, "raman_active": false, "kinetic_energy": "V 58%, S 42%", "motion": "stretches V–S"}, {"frequency_cm-1": 347, "symmetry": "Bg", "relative_intensity": null, "raman_active": true, "kinetic_energy": "V 50%, S 50%", "motion": "stretches V–S"}, {"frequency_cm-1": 374, "symmetry": "Au (∥ b)", "relative_intensity": 100, "raman_active": false, "kinetic_energy": "V 56%, S 44%", "motion": "stretches V–S"}, {"frequency_cm-1": 383, "symmetry": "Ag", "relative_intensity": null, "raman_active": true, "kinetic_energy": "V 50%, S 50%", "motion": "stretches V–S"}, {"frequency_cm-1": 403, "symmetry": "Bu (⊥ b)", "relative_intensity": 10, "raman_active": false, "kinetic_energy": "S 51%, V 49%", "motion": "stretches V–S"}, {"frequency_cm-1": 597, "symmetry": "Bu (⊥ b)", "relative_intensity": 62, "raman_active": false, "kinetic_energy": "S 99%", "motion": "stretches S–S"}, {"frequency_cm-1": 603, "symmetry": "Ag", "relative_intensity": null, "raman_active": true, "kinetic_energy": "S 99%", "motion": "stretches S–S"}]}, "structure": {"cell": {"a": 4.859, "b": 3.341, "c": 8.851, "beta": 97.57}, "sites": [["V", "2e", 0.2143, 0.25, 0.3495], ["S", "2e", 0.0349, 0.25, 0.8182], ["S", "2e", 0.6263, 0.25, 0.8242], ["S", "2e", 0.7382, 0.25, 0.4535]], "relaxed_in": "r²SCAN+rVV10", "starting_structure": "a calculated one from the Alexandria database"}, "ground_state": {"method": "r²SCAN+rVV10", "program": "dft", "energy_above_hull_meV_per_atom": 23, "magnetic_order": "antiferromagnetic"}, "notes_on_the_results": {"notes": ["HSE06 gave no electronic permittivity. The response to a field didn't converge with the k-points of our usual mesh, and no finer one was run. So PBEsol stood in for HSE06, with a U of 2.4 eV on V. In our tests PBEsol+U's value was 8 to 34% above HSE06's in seven magnets, and 81% in one with a narrow gap, so it doesn't compare well with another crystal's in HSE06.", "The Born charges, as means over directions and each element's atoms, are 1.35 for V and −0.45 for S. A line's dipole needn't follow from the mean Born charges, since their principal values run from 0.66 to 2.00 for V and from −1.43 to 0.54 for S.", "The remaining notes are on the crystal's structure and ground state.", "Learned potentials relaxed some other structures of this formula and put them higher, and DFT didn't calculate them, so one may still be lower."]}, "run_times": {"this_property": ["r²SCAN+rVV10 finite-difference Γ-point phonons with their ground state (16 atoms, 168 k-points, spin-polarised): 41 min on 16 vCPUs (AMD EPYC).", "r²SCAN+rVV10 single point with Berry-phase polarisation, 25 runs (16 atoms, 245 k-points, spin-polarised): 2.8 to 6.1 min each on 16 vCPUs, summing to 1.7 h.", "HSE06 single point (16 atoms, 32 k-points, spin-polarised): 45 s on 16 vCPUs (AMD EPYC).", "HSE06 DFPT permittivity and Born charges with their ground state (16 atoms, 32 k-points, spin-polarised): 41 min on 32 vCPUs (AMD EPYC).", "PBEsol+U single point, 4 runs (16 atoms, spin-polarised): from 9 s to 12 s (both of those: 32 k-points) on 4 vCPUs (AMD EPYC), summing to 41 s.", "PBEsol+U single point (16 atoms, 168 k-points, spin-polarised): 16 s on 16 vCPUs (AMD EPYC).", "PBEsol+U search for the lowest filling of the orbitals, 2 runs (16 atoms, 12 k-points, spin-polarised, light settings): 4 to 6 s each on 4 vCPUs (AMD EPYC).", "PBEsol+U single point with band energies, 3 runs (16 atoms, 168 k-points, spin-polarised): from 17 s (bands at 60 k-points) to 27 s (bands at 246 k-points) on 16 vCPUs (AMD EPYC), summing to 64 s.", "PBEsol+U DFPT permittivity and Born charges with their ground state (16 atoms, 90 k-points, 576-point k-mesh for the field's response in a reduced basis, spin-polarised): 6.5 min on 32 vCPUs (AMD EPYC).", "Together these used 64 vCPU-hours."]}}